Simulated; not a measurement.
{"formula": "YbAg", "space_group": "Pm-3m", "property": "Bader charges", "method": {"name": "r²SCAN, with Bader's analysis of the density", "program": "our DFT code", "known_error": "In our tests on over 100 crystals, our DFT code's and VASP's mean charges of an element differed by 0.01 e in the median, and by about 0.3 e at most, in perchlorates, where our DFT code's match a calculation with all the electrons."}, "notes": ["A Bader charge is not an oxidation state: in a salt it's usually smaller, and in an alloy it also counts how the atoms share the space.", "Our own script averages the atoms' charges, and gives any maximum of the density on a bond between two like atoms of a non-metal or metalloid to those atoms.", "Electrons between the atoms, as in an electride, count as an atom's unless the density has a maximum there.", "The values leave out spin–orbit coupling.", "The remaining notes are on the crystal's structure and ground state.", "r²SCAN binds trivalent Yb too weakly, by about 0.6 eV for each Yb atom beyond its usual error, and divalent YbCl₂ by 0.4, in our tests against measurement. It also puts Yb's filled 4f levels too high, which narrows the gap of a compound of divalent Yb or closes it."], "caution": "The crystal's structure or ground state is in some doubt; see the notes after the results.", "structure": {"cell": {"a": 3.617}, "sites": [["Yb", "1a", 0, 0, 0], ["Ag", "1b", 0.5, 0.5, 0.5]], "relaxed_in": "r²SCAN", "starting_structure": "a measured one from the Crystallography Open Database"}, "values": {"mean_charges_e": {"Yb": 1.28, "Ag": -1.28}, "mean_basin_volumes_Å3": {"Yb": 17.9, "Ag": 29.4}}, "ground_state": {"method": "r²SCAN", "program": "our DFT code", "energy_above_hull_meV_per_atom": 0, "magnetic_order": "none"}, "notes_on_the_results": {"notes": ["The remaining notes are on the crystal's structure and ground state.", "Spin–orbit coupling takes the ground state's density of states at the Fermi level from 1.02 to 1.82 per eV per atom. So large a change may come from a sharp peak, and is then unreliable."]}, "run_times": {"this_property": ["Our DFT code, r²SCAN single point with Bader charges (2 atoms, 4,394 k-points): 6 s on 4 vCPUs (AMD EPYC)."]}}